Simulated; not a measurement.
{"formula": "ScZr2TiO", "space_group": "P4/mmm", "property": "orbital make-up of the electronic states", "method": {"name": "r²SCAN, with Löwdin's projections of the states", "program": "our DFT code", "known_error": "In our tests on 61 crystals, our DFT code and VASP agreed within 0.05 eV on a centre and 1 point on a share nine times in ten, but another choice of orbitals often changes a share by 10 to 60% of itself, and typically moves a centre by 0.1 eV, or by 0.3 for an early metal's d and 0.7 for a metal's p."}, "notes": ["Our DFT code projects the states on free atoms' orbitals, made orthogonal by Löwdin's method, and our own script averages over energy, so counts and shares are approximate.", "A shell's centre is the mean energy of the middle 80% of its filled states, over all its element's atoms, and its marks are the means around their 10% and 90% points. Its count includes its share of the bonds, so a formally empty shell has one too.", "What a shell has below the lowest energy that is counted, as in the 2s bands of N, O and F, is left out, so its count can be short.", "Energies are from the Fermi level, and states are counted down to −12 eV. A shell may have gaps between its marks, so its centre is a mean and needn't be a level. Weight in a distant band can pull a mark far out, and the centre too.", "Densities of states are of both spins, and are converged to about 5%, except beside narrow peaks and in dips. Those at the Fermi level are averaged over about 0.1 eV, so beside a steep edge they take in its tail.", "The rest of the states lies in shells that aren't named, such as most elements' outer s, or in no orbital, as between the atoms. Most metals' empty p shells aren't projected on, so their neighbours' counts and shares take in part of that weight.", "The d shell of Sc is wide enough to take in part of the neighbours' states, so its weight in the filled states and at the Fermi level can be too high.", "The remaining notes are on the crystal's structure and ground state.", "r²SCAN can give a metal moments that are too large, or that the real one lacks, and can choose the wrong order."], "structure": {"cell": {"a": 4.538, "c": 4.315}, "sites": [["Sc", "1a", 0, 0, 0], ["Zr", "2e", 0, 0.5, 0.5], ["Ti", "1c", 0.5, 0.5, 0], ["O", "1b", 0, 0, 0.5]], "relaxed_in": "r²SCAN", "starting_structure": "a calculated one from the Alexandria database"}, "values": {"filled_shells": {"Sc 3d": {"electrons_per_atom": 1.8, "centre_eV": -1.64, "lower_mark_eV": -6.1, "upper_mark_eV": -0.3}, "Zr 4d": {"electrons_per_atom": 3.1, "centre_eV": -1.49, "lower_mark_eV": -5.2, "upper_mark_eV": -0.4}, "Ti 3d": {"electrons_per_atom": 2.7, "centre_eV": -0.93, "lower_mark_eV": -1.9, "upper_mark_eV": -0.2}, "O 2p": {"electrons_per_atom": 4.9, "centre_eV": -6.88, "lower_mark_eV": -7.7, "upper_mark_eV": -5.9}}, "states_at_the_fermi_level_per_eV_per_atom": 0.6, "mean_states_per_eV_per_atom_in_ranges_from_the_fermi_level": {"−1.5 to 0 eV": 1.04, "−0.3 to 0 eV": 0.83, "0 to 0.3 eV": 0.66, "0 to 1.5 eV": 0.9}, "shares_at_the_fermi_level_percent": {"Ti 3d": 34, "Zr 4d": 32, "Sc 3d": 12, "O 2p": 1, "the rest": 21}, "states_at_the_fermi_level_per_eV_per_atom_of_its_element": {"Sc 3d": 0.36, "Zr 4d": 0.48, "Ti 3d": 1.02, "O 2p": 0.017}}, "ground_state": {"method": "r²SCAN", "program": "our DFT code", "energy_above_hull_meV_per_atom": 92, "magnetic_order": "antiferromagnetic"}, "notes_on_the_results": {"notes": ["Within 1.5 eV of the Fermi level the density of states, per eV and atom and averaged over about 0.1 eV, is highest (1.34) at the upper end of that range. Within 1.5 eV of the Fermi level it is lowest (0.60) at the Fermi level."]}, "run_times": {"this_property": ["Our DFT code, r²SCAN single point with density of states (10 atoms, 8×8×8 k-mesh, 15×15×15 k-mesh for the density of states, spin-polarised): 33 s on 16 vCPUs (AMD EPYC)."]}}